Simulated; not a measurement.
{"formula": "CoIrAl2", "space_group": "P4/mmm", "property": "Mössbauer parameters", "of": {"nucleus": "193Ir"}, "method": {"name": "r²SCAN", "program": "dft", "known_error": "These runs use the DFT code's usual PAW data, as the ground state did."}, "notes": ["The hyperfine field rests on the calculated magnetic order, leaves out its orbital and dipolar parts, which can be as large, and isn't given as a value. It has hardly been tested at this nucleus, and may be several times off.", "Spin–orbit coupling is left out, which can move the gradients at and beside Ir. In our tests it moved some heavy elements' by next to nothing, and Bi's in Bi₂Se₃ by over half.", "The gradients are those of the magnetic state, whose order, uneven filling of the orbitals or slight distortion can give a site a gradient or an asymmetry that the structure's symmetry forbids.", "The remaining notes are on the crystal's structure and ground state.", "r²SCAN puts the magnetic metals Cr, Fe and Co too low in energy beside many of their compounds, so one that has been made can seem unstable, most of all where that element is among its competing phases.", "r²SCAN can give a metal moments that are too large, or that the real one lacks, and can choose the wrong order."], "caution": "The crystal's structure or ground state is in some doubt; see the notes after the results.", "structure": {"cell": {"a": 2.932, "c": 5.785}, "sites": [["Co", "1a", 0, 0, 0], ["Ir", "1b", 0, 0, 0.5], ["Al", "2h", 0.5, 0.5, 0.2345]], "relaxed_in": "r²SCAN", "starting_structure": "a calculated one from the Open Quantum Materials Database"}, "values": {"sites": {"Ir": {"isomer_shift_mm_per_s": -0.29, "quadrupole_splitting_mm_per_s": -0.29, "Vzz_1e21_V_per_m2": -1.91, "asymmetry": 0, "Vzz_axis": "along c", "contact_hyperfine_field_T": null}}}, "ground_state": {"method": "r²SCAN", "program": "dft", "energy_above_hull_meV_per_atom": 20, "magnetic_order": "antiferromagnetic", "kind_of_order_is_decided_in_this_method": false}, "notes_on_the_results": {"notes": ["The parameters are for atoms at rest. Velocities are for the γ ray of 73 keV. The splitting has the sign of eQVzz, for the ground level's tabulated quadrupole moment Q of +751 mb (Stone, IAEA, INDC(NDS)-0833, 2021).", "At Ir, a coarser mesh of k-points changes the quadrupole splitting by 0.02 mm/s.", "At Ir the calculation gives a contact hyperfine field of zero.", "By Löwdin's projections in the DFT code, Ir's d orbitals hold 8.19 electrons, and dxy + dx²−y² − (dxz + dyz)/2 − dz² is −0.03, with z along the axis of Vzz. These counts move charge from anions to cations, so they compare only between sites with like neighbours, and to about 0.03 electron. A positive imbalance makes Vzz more positive, but uneven p orbitals, which aren't counted, often outweigh it.", "The isomer shift is against Ir metal, from the density at the nucleus by a straight line that is fitted to the measured shifts of 7 sites. So few sites make the known error itself unsure, and five of them are complex ions, which we calculated in salts of our own choice.", "The remaining notes are on the crystal's structure and ground state.", "The crystal lies 20 meV per atom above another structure of this formula, one from the Materials Project in space group Fm-3m.", "The magnetic order is undecided, since the lowest states are too close to rank with confidence."]}, "run_times": {"this_property": ["r²SCAN single point with electric field gradients (8 atoms, 3,920 k-points, spin-polarised): 2.6 min on 4 vCPUs (Intel Xeon).", "r²SCAN single point with electric field gradients on a coarser k-mesh as a check (8 atoms, 1,800 k-points, spin-polarised): 2.1 min on 4 vCPUs (Intel Xeon).", "r²SCAN single point (8 atoms, 2,048 k-points, spin-polarised): 25 s on 16 vCPUs (AMD EPYC).", "Together these used 26 vCPU-minutes."]}}